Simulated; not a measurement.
{"formula": "MgIrCu", "space_group": "Imma", "property": "magnetic moments under pressure", "method": {"name": "r²SCAN, from cells of slightly less and more volume with the shape and atoms relaxed, at 0 K", "program": "dft", "known_error": "In our tests of r²SCAN on three strongly magnetic metals, the net moment's fall with pressure was within 12% of the measured one in two of them, but three times too small in YFe₂, and in 29 crystals whose d ln m/d ln V was 1 or more, another meta-GGA found no magnetic order in half, and typically differed by a factor of two in the rest."}, "notes": ["The values leave out spin–orbit coupling.", "The remaining notes are on the crystal's structure and ground state.", "The magnetic orders were compared without spin–orbit coupling, which is strong on Ir, and can change which is lowest."], "caution": "The crystal's structure or ground state is in some doubt; see the notes after the results.", "values": {"log_moment_slope_with_log_volume": 1.95, "hydrostatic_bulk_modulus_GPa": 153}, "structure": {"cell": {"a": 4.845, "b": 5.204, "c": 7.153}, "sites": [["Mg", "4e", 0, 0.25, 0.6298], ["Ir", "4a", 0, 0, 0], ["Cu", "4c", 0.25, 0.25, 0.25]], "relaxed_in": "r²SCAN", "starting_structure": "a calculated one from the Alexandria database"}, "ground_state": {"method": "r²SCAN", "program": "dft", "energy_above_hull_meV_per_atom": 43, "magnetic_order": "ferromagnetic"}, "notes_on_the_results": {"notes": ["With 2% less and more volume (steps of 0.02 in ln V), and the shape and atoms relaxed, in the same magnetic order, the pressure changes by +3.19 and −2.91 GPa, which is a bulk modulus of 153 GPa. Each 1% of volume changes a by 0.42%, b by 0.18% and c by 0.40%.", "The integral of the spin density's size, which is 0.14 μB per atom, changes by −3.90% when squeezed and by +3.90% when stretched, so d ln m/d ln V is 1.95. The net moment changes by −0.009 and +0.009 μB per formula unit.", "The remaining notes are on the crystal's structure and ground state.", "DFT often gives a metal weak moments that the real one lacks, so this one's may not be real.", "Spin–orbit coupling takes the ground state's largest spin moment from 0.29 to 0.20 μB."]}, "run_times": {"this_property": ["r²SCAN relaxation in a fixed cell, 6 runs (6 atoms, 10×10×10 k-mesh, spin-polarised): from 10 s (2 steps) to 25 s (3 steps) on 16 vCPUs, summing to 1.8 min."]}}